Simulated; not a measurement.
{"title": "Diffusion of Zr through C49 TiSi₂, by Ti vacancies", "series": ["Guests in C49 TiSi₂, on the Ti site", "Zr in silicides, on a metal's site"], "method": "Plane-wave PAW DFT in our DFT code, in a neutral periodic cell of the ideal crystal, of fixed size, at 0 K, with no zero-point energy or spin–orbit coupling. The learned potential PET-OMat-S 1.0 proposed starting structures, and gives none of the values. r²SCAN relaxed them with quicker settings: a 2×2×2 k-mesh, a smearing of 0.2 eV, coarser grids, larger cores for a host's late metals, and plane waves that fade out around 390 eV. r²SCAN's energies are single points at those structures, on a 5×5×5 mesh (interpolated from a coarser one) with that cutoff at 390 eV and a search for lower electronic and magnetic states, and are extrapolated from a smearing of 0.1 eV to none. PBEsol, RPBE and optB86b-vdW gave single points on the coarse mesh, with spin only where r²SCAN has moments and with those structures stretched to each one's own lattice, and take r²SCAN's correction for the mesh.", "search": "The potential found 16 forms and tried 126 paths between them. r²SCAN then made 15 relaxations, screened the saddles that could matter by single points, and made 14 climbing-image elastic bands, from bent starts. No saddle's vibrations were calculated. The search allows one vacancy, within 6.0 Å of the guest, and at most one host atom on a wrong site, so it leaves out clusters of vacancies. This is diffusion through the perfect lattice, while in a real film grain boundaries are often much faster.", "definitions": "The migration barrier is the highest saddle of the lowest path found on which the guest can travel without end, over the defect's lowest form. The pair has to travel as a whole, so the vacancy must also get round the guest, or leave it and come back. A binding energy is positive where the two attract. The activation energies are the highest saddle over the lone guest on its site, with and without the cost of making the vacancy, and hold at low temperature while few guests are paired. But where a vacancy costs less than the binding energy, most guests on these sites are paired in equilibrium, so the one with equilibrium vacancies counts from the pair, and equals the migration barrier. Clusters aren't allowed for. A guest that prefers another sort of site has to pay that difference too. A removed host atom goes to a reservoir at either of two limits. Each is where the host meets that pure element (hexagonal close-packed Ti; diamond-cubic Si) or, if that comes first, where the other element's vacancies cost nothing. Each method has its own limits, which are named as in r²SCAN. These are outer bounds, which ignore antisites, the host's other compounds and any that the guest would form. A relaxation volume is by how much the defect would swell the crystal at a fixed shape (which the bulk modulus also assumes), and directions are on the conventional cell's three axes.", "known_errors": "Against measurements, the main method's activation energies with equilibrium vacancies, taken at a pure element's chemical potential or midway between the two and not at these records' narrower limits, were 51% off on average (2.25 eV, and at worst 101% too high, for Mo in MoSi₂) for 10 cases in TiC, ZrC, NbC, NiAl, MoSi₂, TiSi₂, CoSi₂ and TiN, and 9 were too high. That misses our mark for the values. The other functionals erred alike. The cell's size and the search's limits explain a part. The rest, which wasn't tested, is probably that real samples are off stoichiometry, and diffuse by clusters of defects or along boundaries. So diffusion in a real film may be many decades faster. The barrier wasn't checked apart from the other terms. In tests, a final mesh 1.6 times as dense moved 9 barriers by 0.01 eV on average (0.4% of their size, and 0.03 eV at most), and 21 vacancies' formation energies by 0.03 eV on average (1.4% of their size, and 0.13 eV at most). Cells of twice the size moved 14 barriers by 0.09 eV on average (3.0% of their size, and 0.39 eV at most), and 12 vacancies' formation energies by 0.07 eV on average (2.3% of their size, and 0.29 eV at most). VASP in our DFT code's place moved 7 barriers by 0.01 eV on average (0.3% of their size, and 0.02 eV at most), and 4 vacancies' formation energies by 0.01 eV on average (0.3% of their size, and 0.02 eV at most). The search can miss a lower path or form. Of 53 routes that a test searched again, twice as hard and with other potentials, 4 ended with a saddle or a resting form over 0.1 eV lower, and 2 with one that much higher, by up to 23% of the barrier. Binding energies are less sure in proportion. The denser mesh moved 7 of them by 0.03 eV on average (9% of their size, and 0.06 eV at most), and the larger cells moved 10 by 0.04 eV (10%, and 0.14 eV at most).", "doubts": ["Some of these results are doubtful; see the notes after them."], "host": {"name": "C49 TiSi₂", "structure": "ZrSi₂ type (C49)", "space_group": "Cmcm (63)", "r²SCAN lattice constants, Å": [3.527, 13.514, 3.565], "r²SCAN bulk modulus, GPa": 139, "supercell": "120 sites, at least 13.2 Å from their images", "formation energy, eV per atom": {"r²SCAN": -0.55, "PBEsol": -0.67, "RPBE": -0.52, "optB86b-vdW": -0.57}, "r²SCAN mean Bader charges, e": {"Ti": 1.25, "Si": -0.62}, "r²SCAN chemical potentials, in eV from the pure elements'": {"Ti-rich (where Si vacancies cost nothing)": {"Ti": -0.25, "Si": -0.71}, "Si-rich": {"Ti": -1.66, "Si": 0.0}}}, "values": {"migration barrier, eV": {"r²SCAN": 5.55, "PBEsol": 5.72, "RPBE": 5.13, "optB86b-vdW": 5.35}, "vacancy's formation energy, eV": {"against pure Ti": {"r²SCAN": 2.93, "PBEsol": 2.94, "RPBE": 2.59, "optB86b-vdW": 2.79}, "Ti-rich (where Si vacancies cost nothing)": {"r²SCAN": 2.69, "PBEsol": 2.94, "RPBE": 2.4, "optB86b-vdW": 2.79}, "Si-rich": {"r²SCAN": 1.27, "PBEsol": 0.93, "RPBE": 1.03, "optB86b-vdW": 1.09}}, "activation energy with equilibrium vacancies, eV": {"Ti-rich (where Si vacancies cost nothing)": {"r²SCAN": 8.17, "PBEsol": 8.6, "RPBE": 7.49, "optB86b-vdW": 8.09}, "Si-rich": {"r²SCAN": 6.76, "PBEsol": 6.59, "RPBE": 6.11, "optB86b-vdW": 6.39}}, "binding energy of the lowest pair, eV": {"r²SCAN": 0.06, "PBEsol": 0.06, "RPBE": 0.05, "optB86b-vdW": 0.05}, "activation energy at a fixed concentration of vacancies, eV": {"r²SCAN": 5.49, "PBEsol": 5.66, "RPBE": 5.08, "optB86b-vdW": 5.3}, "r²SCAN binding energy of a pair 5.02 Å apart, eV": 0.04, "the path's highest hop that moves the guest": {"in which": "an atom of Si moves 3.0 Å and the guest moves 2.18 Å", "its top over the lowest pair, eV": {"r²SCAN": 4.31, "PBEsol": 4.18, "RPBE": 3.85, "optB86b-vdW": 4.06}}, "directions": "That barrier is for travel along [0 0 1] or any equivalent. A vacancy that goes further than 6.0 Å from the guest wasn't tried, and might open more directions at that barrier.", "migration barrier within the (0 1 0) plane or any equivalent (an upper bound), eV": {"r²SCAN": 6.23, "PBEsol": 6.36, "RPBE": 5.77, "optB86b-vdW": 6.0}, "migration barrier in all three dimensions (an upper bound), eV": {"r²SCAN": 7.22, "PBEsol": 7.41, "RPBE": 6.76, "optB86b-vdW": 7.09}, "agreement": "r²SCAN, PBEsol, RPBE and optB86b-vdW put the migration barrier from 5.13 to 5.72 eV, a spread of 11% of r²SCAN's value."}, "rates": {"about": "Each is log₁₀ of a rate in s⁻¹, as ν exp(−E/kT) with that functional's energy. ν is 6.7 THz, the frequency in a sine-shaped well of the limiting hop's r²SCAN height, length and mass. That leaves out the entropy and the number of equivalent hops, which can add two or more decades, and an error of 0.1 eV is 0.75 decades at 400 °C.", "one pair's passages over the highest saddle": {"100 °C": {"r²SCAN": -62.1, "PBEsol": -64.4, "RPBE": -56.5, "optB86b-vdW": -59.4}, "400 °C": {"r²SCAN": -28.7, "PBEsol": -30.0, "RPBE": -25.6, "optB86b-vdW": -27.2}, "800 °C": {"r²SCAN": -13.2, "PBEsol": -14.0, "RPBE": -11.3, "optB86b-vdW": -12.3}}}, "the lowest form, in r²SCAN": {"form": "The guest is on a site of Ti, 0.03 Å from its centre. Empty site: Ti (4.8 Å from the guest).", "guest's nearest atoms' distances, Å": {"Si": [2.63, 2.64, 2.65, 2.68, 2.72, 2.73, 2.73, 2.74, 2.84, 2.98], "Ti": [3.3, 3.31]}, "guest's Bader charge, e": 1.33, "guest's Bader volume, Å³": 12.9, "guest's moment, μB": 0.0, "relaxation volume, Å³": 2.4, "atoms around the guest (x y z from it, Å)": "Si 1.82 0.63 -1.80; Si -1.80 0.69 1.80; Si 1.82 0.62 1.83; Si -1.84 0.72 -1.80; Si -1.78 -2.06 0.01; Si 1.79 -2.05 0.02; Si 0.00 -2.05 -1.79; Si 0.01 -2.05 1.82; Si 1.79 2.21 0.02; Si -1.90 2.30 -0.05; Ti -0.01 2.78 -1.78; Ti 0.00 2.77 1.80"}, "the highest saddle, in r²SCAN": {"on a hop in which": "an atom of Ti moves 3.52 Å", "that atom's nearest atoms' distances, Å": {"Si": [2.23, 2.27, 2.42, 2.65, 2.68, 2.75]}, "guest's nearest atoms' distances, Å": {"Si": [2.62, 2.63, 2.65, 2.7, 2.72, 2.72, 2.73, 2.74, 2.84, 3.02], "Ti": [3.33]}, "guest's Bader charge, e": 1.35, "guest's Bader volume, Å³": 13.0, "guest's moment, μB": 0.0, "relaxation volume, Å³": 19.1, "atoms around the guest (x y z from it, Å)": "Si -1.79 0.73 1.76; Si 1.79 0.70 -1.79; Si 1.84 0.67 1.79; Si -1.83 0.80 -1.82; Si -1.77 -2.06 0.00; Si 0.03 -2.04 1.80; Si 0.01 -2.06 -1.79; Si 1.81 -2.05 0.01; Si 1.68 2.29 -0.04; Si -1.81 2.42 -0.10; Ti 0.01 2.79 1.82; Ti -3.50 -0.03 0.01"}, "path": {"about": "Energies here are r²SCAN's with the quicker settings, over form A, which is the lowest with the final ones. These hops can be repeated without end, and each round advances the guest by 3.57 Å along [0 0 1] on average.", "forms": {"A": {"energy, eV": 0.0, "form": "The guest is on a site of Ti, 0.03 Å from its centre. Empty site: Ti (4.8 Å from the guest)."}, "B": {"energy, eV": 0.1, "form": "The guest is on a site of Ti, 0.02 Å from its centre. Empty site: Ti (3.5 Å from the guest)."}, "C": {"energy, eV": 0.03, "form": "The guest is on a site of Ti, 0.03 Å from its centre. Empty site: Ti (3.3 Å from the guest)."}, "D": {"energy, eV": 0.2, "form": "The guest is on a site of Ti, 0.03 Å from its centre. Empty site: Ti (3.6 Å from the guest)."}, "E": {"energy, eV": 3.6, "form": "The guest lies off the sites, 0.75 Å from the nearest. Empty or shared sites: Si (0.7 Å from the guest), Ti (2.2 Å from the guest). An atom of Si (2.6 Å from the guest) stands on a site of Ti."}}, "hops": [{"from": "A", "to": "B", "in which": "an atom of Ti moves 3.34 Å", "top, eV": 4.99}, {"from": "B", "to": "A", "in which": "an atom of Ti moves 3.34 Å", "top, eV": 4.99}, {"from": "A", "to": "C", "in which": "an atom of Ti moves 3.52 Å", "top, eV": 5.51}, {"from": "C", "to": "D", "in which": "an atom of Ti moves 3.31 Å", "top, eV": 5.21}, {"from": "D", "to": "E", "in which": "an atom of Si moves 3.0 Å and the guest moves 2.18 Å", "top, eV": 4.26}, {"from": "E", "to": "E", "in which": "an atom of Si moves 2.38 Å and an atom of Si moves 2.38 Å", "top, eV": 4.55}, {"from": "E", "to": "D", "in which": "an atom of Si moves 3.0 Å and the guest moves 2.18 Å", "top, eV": 4.26}, {"from": "D", "to": "C", "in which": "an atom of Ti moves 3.31 Å", "top, eV": 5.21}, {"from": "C", "to": "A", "in which": "an atom of Ti moves 3.52 Å", "top, eV": 5.51}]}, "notes_on_the_results": {"doubts": ["A host atom's hop limits the path, and atoms can take wrong sites well under its top. Cycles with two host atoms on wrong sites weren't tried, so the barrier is an upper bound."]}, "run_times": ["r²SCAN relaxation of the perfect supercell, in our DFT code (120 atoms): 64 s on 16 vCPUs (AMD EPYC).", "r²SCAN single points at the full cutoff, on the fine mesh with a search for lower electronic states, and on the coarse mesh, in our DFT code, 11 runs (119 to 120 atoms): 26 to 32 s each on one H100.", "single points in PBEsol, RPBE, optB86b-vdW, in our DFT code, 4 runs (119 to 120 atoms): 9 to 61 s each on one H100.", "relaxations of a reference crystal or molecule in each functional, in our DFT code, 8 runs (2 to 8 atoms): 5 to 69 s each on 8 vCPUs (AMD EPYC).", "a search for forms and paths with the learned potential PET-OMat-S 1.0, which only proposes structures (119 atoms): 1,096 s on 8 vCPUs (Intel Xeon).", "a stretch of the search for the lowest path, which is many r²SCAN relaxations and elastic bands, in our DFT code (119 atoms): 286 s on one H100.", "a search for single sites' forms with the learned potential PET-OMat-S 1.0, which only proposes structures, 2 runs (119 to 120 atoms): 62 to 320 s each on 4 vCPUs (AMD EPYC, Intel Xeon).", "r²SCAN relaxations of one site, in our DFT code, 2 runs (119 to 120 atoms): 70 to 164 s each on 8 vCPUs (AMD EPYC, Intel Xeon 6975P-C)."]}